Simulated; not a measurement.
{"step": "Hf(CH2)* → Hf* + CH2*", "face": "HfSi(210)", "about": "Part of a network of reactions for the thermal atomic layer deposition of HfSi on itself. The slab was cut from the crystal at rev-vdW-DF2's lattice (a = 6.878, b = 3.778, c = 5.234 Å), and is 6.0 Å thick, with its lowest 42% of atoms held and Si outermost. In rev-vdW-DF2 it had the lowest surface energy of 39 endings of 9 low-index faces that aren't polar, each in its smallest cell, at chemical potentials midway between those of the film's equilibria with its two neighbouring solids. In rev-vdW-DF2's tests of this slab with Cl, CO and an adatom, a finer k-mesh than the energies' moved an energy of adsorption by up to 0.004 eV (0.2%), a wider cell (where the site was the same) by 0.009 eV (0.5%), and more held layers by 0.07 eV (4.1%), where the percentages are of those energies' mean size.", "method": "Plane-wave PAW DFT in our DFT code. rev-vdW-DF2 made the structures and vibrations, from starts that learned potentials proposed, and r²SCAN+rVV10, optB88-vdW and RPBE are single points on those structures. optB88-vdW is close kin to rev-vdW-DF2, so their agreement shows little, and RPBE has no dispersion, so it binds large fragments too weakly. A star marks what is adsorbed. Each fragment is alone in its cell on a clean face, where a film that grows is crowded and rough. Energies are electronic, with no zero-point energy unless they say so. The slab is Hf24Si24, with its lowest 20 atoms held, in a cell of 1.07 nm² by 22.5 Å, with a dipole correction. Its k-mesh is 2×2 shifted for structures and 3×3 for energies, which are extrapolated from a Gaussian smearing of 0.2 eV. Each energy had a search for lower electronic states. rev-vdW-DF2's also tested for a magnet, and the other methods have spin only where it found one. Wavenumbers are with the slab held still, so by the reduced mass the stretch of a bond to one of its atoms is too low, by up to about half where that atom is much the lighter. Reactants and products are each at their lowest found, and apart, from runs that aren't among those timed here. Atoms count as bonded within 1.22 times the sum of their covalent radii plus 0.1 Å, and hollows of different stacking aren't told apart.", "search": "The learned potential PET-MAD began 18 scans and 40 guesses with the bonds half made, and refined the lowest, which it also tried at 24 other places. Another learned potential climbed from 32 copies of the lowest tops. DFT tried 2 of the lowest paths, and a lower one may exist. Moves between sites and conformers are taken to be faster than the step. One calculator jumped between all these structures, which is the likely cause of any warning on its trajectory's energy.", "known_errors": ["Against 15 barriers of small molecules on Ru, Rh, Ir and NiAl, derived from measurements (three are those of functionals that match molecular beams, one of them RPBE), the mean absolute error was 0.41 eV (46% of the mean size) in rev-vdW-DF2, 0.50 (55%) in r²SCAN+rVV10, 0.35 (39%) in optB88-vdW and 0.16 (18%) in RPBE. On average rev-vdW-DF2 put the 7 from the gas 0.56 eV (77%) too low, the 5 splittings on the surface 0.29 eV (31%) too low and the 3 recombinations 0.28 eV (22%) too high. In rev-vdW-DF2, 29 differences between them of over 0.2 eV (0.87 on average) were 58% off, and 86% had the right sign. So rev-vdW-DF2 missed our pass mark (0.2 eV and 25%, with differences under 50% off and 85% right in sign). RPBE met it. Trends between faces are barely tested. No measured case had a halogen, a precursor or a large ligand, or was on Mo or a silicide.", "In all 26 whole reactions that were checked against tabulated enthalpies (of metal halides, carbonyls and RuO₄), all four methods put the way from the gaseous precursor to the film too far uphill, by a mean 1.6 to 1.9 eV a molecule (47% to 57% of the mean size). Their spread doesn't show this error, and how it's shared among the steps is unknown.", "A random 162 steps were searched again on PET-MAD alone, about three times as hard and from another seed. In rev-vdW-DF2 its top was over 0.1 eV lower (about 14% of a typical barrier) in 24, and that much higher in 11. Only 10 of the lower ones were converged saddles that lead to the products, and those were at most 0.5 eV lower.", "As a test of the program alone, VASP made r²SCAN+rVV10 single points on the same structures for 1099 steps of smaller fragments without spin. Its barriers differed from our DFT code's by a mean 0.004 eV (0.6% of their mean size), and by at most 0.03."], "outcome": "The top is a saddle that was converged on DFT's forces, with a negative curvature along its mode. DFT relaxations from its two sides gave the structures before and after it. Those could stop at 0.05 eV/Å, so either may be a shelf and no true minimum.", "top_above_the_reactants_eV": {"rev-vdW-DF2": 0.87, "r²SCAN+rVV10": 1.03, "optB88-vdW": 0.94, "RPBE": 1.06, "range": "0.19 eV, 19% of their mean size (0.16 eV without RPBE)"}, "reaction_energy_eV": {"rev-vdW-DF2": 0.37, "r²SCAN+rVV10": 0.49, "optB88-vdW": 0.43, "RPBE": 0.56, "range": "0.19 eV, 41% of their mean size (0.12 eV without RPBE)", "signs": "agree"}, "rates": {"about": "By transition-state theory, at kT/h over the highest in free energy of the top and the two sides, with no tunnelling, diffusion or count of equivalent paths. Where two fragments meet, a constant is per site, and is to be multiplied by both coverages. The adsorbate's atoms vibrate harmonically on a rigid slab, with imaginary modes and those under 50 cm⁻¹ raised to that, which understates the entropy of what is loosely bound.", "°C": [200, 300, 400], "forward": {"rev-vdW-DF2_zero_point_change_to_the_top_eV": 0.02, "rev-vdW-DF2_prefactor_over_the_top_at_300_°C_per_s": "9.7e+11", "log10_rate_constant_per_s": {"rev-vdW-DF2": [2.5, 4.2, 5.3], "r²SCAN+rVV10": [0.8, 2.8, 4.1], "optB88-vdW": [1.8, 3.6, 4.8], "RPBE": [0.5, 2.5, 3.9], "range": [2.0, 1.7, 1.4], "range_without_RPBE": [1.7, 1.4, 1.2]}}, "backward": {"rev-vdW-DF2_zero_point_change_to_the_top_eV": -0.01, "rev-vdW-DF2_prefactor_over_the_top_at_300_°C_per_s": "2.2e+12", "log10_rate_constant_per_s": {"rev-vdW-DF2": [7.1, 8.1, 8.7], "r²SCAN+rVV10": [6.8, 7.7, 8.4], "optB88-vdW": [7.1, 8.0, 8.7], "RPBE": [7.1, 8.1, 8.7], "range": [0.3, 0.4, 0.3], "range_without_RPBE": [0.3, 0.4, 0.3]}}}, "in_rev-vdW-DF2": {"apart": {"Hf(CH2)*": "Hf to 3 Hf and 2 Si; C to 1 Hf", "Hf*": "Hf to 4 Hf and 2 Si", "CH2*": "C to 2 Hf and 1 Si"}, "along_the_path": {"before": {"eV_against_the_top_on_the_structures_mesh": -0.19, "parting_Hf1–C2_Å": 2.35, "bonded": "Hf to 3 Hf and 3 Si; C to 2 Hf and 1 Si"}, "top": {"eV_against_the_top_on_the_structures_mesh": 0.0, "parting_Hf1–C2_Å": 3.16, "bonded": "Hf to 3 Hf and 2 Si; C to 2 Hf and 1 Si; H to 1 Hf"}, "after": {"eV_against_the_top_on_the_structures_mesh": -0.14, "parting_Hf1–C2_Å": 4.03, "bonded": "Hf to 4 Hf and 2 Si; C to 2 Hf and 1 Si; H to 1 Hf"}}, "at_the_top": {"bonds_to_the_slab_Å": {"Hf1–Si(s)": [2.53, 2.95], "Hf1–Hf(s)": [2.97, 2.98, 3.22], "C2–Si(s)": [1.95], "C2–Hf(s)": [2.44, 2.52], "H3–Hf(s)": [2.17]}, "own_bonds_Å": {"C2–H3": 1.14, "C2–H4": 1.11}, "bader_charge_e": -0.71, "bader_charges_e": {"Hf1": 0.53, "C2": -1.15, "H3": -0.09, "H4": -0.0}, "work_function_eV": {"clean": 4.4, "with_it": 3.75}, "d_band_centre_of_the_bonded_atoms_when_clean_eV": 1.39, "largest_move_of_a_slab_atom_Å": 0.39, "wavenumbers_cm-1": "29i 62 142 187 296 442 534 653 772 1429 2497 2905", "structure_Å": "Hf1 0.00 0.00 1.32; C2 2.32 2.14 1.09; H3 3.39 2.32 1.46; H4 1.79 2.18 2.07; Si(s) -0.49 -0.56 -1.09; Hf(s) 1.92 0.72 -0.85; Hf(s) -1.12 2.08 -0.47; Hf(s) 1.24 -2.44 -0.37; Si(s) -2.68 -0.08 0.10; Hf(s) 4.02 3.25 -0.40; Si(s) 1.21 3.30 -0.01"}}, "run_times": ["a search for a fragment's poses with the learned potential PET-MAD (52 atoms): 110 s on 16 vCPUs (AMD EPYC).", "a search for a step's saddles with the learned potential PET-MAD (52 atoms): 600 s on 16 vCPUs (AMD EPYC).", "rev-vdW-DF2 search for a saddle and its ends in our DFT code, with the learned potential PET-MAD choosing the steps (52 atoms): 431 s on 16 vCPUs (AMD EPYC).", "rev-vdW-DF2 relaxation of a slab in our DFT code (48 atoms): 69 s on 16 vCPUs (Intel Xeon).", "rev-vdW-DF2 single point on a slab in our DFT code, with a search for lower electronic states, 3 runs (48 to 52 atoms): 25 to 281 s each on 16 vCPUs (AMD EPYC, Intel Xeon).", "r²SCAN+rVV10 single point on a slab in our DFT code, with a search for lower electronic states, 2 runs (48 to 52 atoms): 90 to 367 s each on 16 vCPUs (AMD EPYC, Intel Xeon).", "optB88-vdW single point on a slab in our DFT code, with a search for lower electronic states, 2 runs (48 to 52 atoms): 50 to 118 s each on 16 vCPUs (AMD EPYC).", "RPBE single point on a slab in our DFT code, with a search for lower electronic states, 2 runs (48 to 52 atoms): 24 to 35 s each on 16 vCPUs (AMD EPYC).", "searches for saddles and their ends with a learned potential, and not DFT (52 atoms): 21 s on one shared H100.", "rev-vdW-DF2 force constants of an adsorbate by finite differences in our DFT code (52 atoms): 510 s on 16 vCPUs (Intel Xeon)."]}